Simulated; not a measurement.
{"formula": "YMn2AsN", "space_group": "Cmcm", "property": "Bader charges", "method": {"name": "r²SCAN, with Bader's analysis of the density", "program": "our DFT code", "known_error": "In our tests on over 100 crystals, our DFT code's and VASP's mean charges of an element differed by 0.01 e in the median, and by about 0.3 e at most, in perchlorates, where our DFT code's match a calculation with all the electrons."}, "notes": ["A Bader charge is not an oxidation state: in a salt it's usually smaller, and in an alloy it also counts how the atoms share the space.", "Our own script averages the atoms' charges, and gives any maximum of the density on a bond between two like atoms of a non-metal or metalloid to those atoms.", "Electrons between the atoms, as in an electride, count as an atom's unless the density has a maximum there.", "The remaining notes are on the crystal's structure and ground state.", "r²SCAN can give a metal moments that are too large, or that the real one lacks, and can choose the wrong order."], "values": {"mean_charges_e": {"Y": 1.86, "Mn": 0.68, "As": -1.44, "N": -1.78}, "mean_basin_volumes_Å3": {"Y": 14.5, "Mn": 12.2, "As": 22.1, "N": 14.2}}, "structure": {"cell": {"a": 3.624, "b": 11.497, "c": 7.22}, "sites": [["Y", "4c", 0, 0.4644, 0.25], ["Mn", "8f", 0, 0.1601, 0.0544], ["As", "4c", 0, 0.7415, 0.25], ["N", "4a", 0, 0, 0]], "relaxed_in": "r²SCAN", "starting_structure": "a calculated one, made by putting other elements into a structure from the Materials Project or the Crystallography Open Database and relaxing it with the learned potential PET-OMat"}, "ground_state": {"method": "r²SCAN", "program": "our DFT code", "energy_above_hull_meV_per_atom": 41, "magnetic_order": "antiferromagnetic"}, "run_times": {"this_property": ["Our DFT code, r²SCAN single point with Bader charges (20 atoms, 300 k-points, spin-polarised): 67 s on 16 vCPUs (AMD EPYC)."]}}